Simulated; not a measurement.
{"series": "H between the atoms in AlP, at each charge, as a scatterer of heat", "what_changes": "the charge", "about": "These values are gathered from the members' own records, and the series may have further members that aren't given here. A pair of members is compared in the methods that have both. The methods disagree on it if two put it in opposite orders, each by more than any stated margin, and it's otherwise too close to tell if one is within that margin. Signs are counted likewise. A percentage is null where the mean size is within the margin. Agreement between methods doesn't show that they're right.", "quantities": [{"quantity": "the thermal resistivity that 1e20 defects per cm³ add at 300 K, in m K/kW", "methods_and_checks": ["Each value is from VASP's force constants in that method, our T-matrix for one defect, and phono3py's Boltzmann equation, with our own sum over the three lowest branches. HSE06 and PBEsol take part of their force constants from r²SCAN, so the three aren't independent. Scattering by free carriers is left out, and for dopants that give them the measured added resistivity is typically four times r²SCAN's. For other impurities r²SCAN's is typically off by a factor of 1.6, either way. Both missed our pass mark of 1.5. Defects nearly always lower the conductivity, so the tally of signs says little here."], "members": [{"member": "a charge of +1", "note": "It's rough in r²SCAN, for a reason that its own record gives.", "r²SCAN": 15.2}, {"member": "a charge of −1", "note": "It's rough in HSE06 and PBEsol, for a reason that its own record gives.", "r²SCAN": 10.7, "HSE06": 12.0, "PBEsol": 14.3}]}, {"quantity": "the fall in the conductivity, as a mean over directions, at 300 K with 1e20 defects per cm³, in per cent", "methods_and_checks": ["Each value is from VASP's force constants in that method, our T-matrix for one defect, and phono3py's Boltzmann equation, with our own sum over the three lowest branches. HSE06 and PBEsol take part of their force constants from r²SCAN, so the three aren't independent. Scattering by free carriers is left out, and for dopants that give them the measured added resistivity is typically four times r²SCAN's. For other impurities r²SCAN's is typically off by a factor of 1.6, either way. Both missed our pass mark of 1.5. Defects nearly always lower the conductivity, so the tally of signs says little here."], "members": [{"member": "a charge of +1", "note": "It's rough in r²SCAN, for a reason that its own record gives.", "r²SCAN": 61.9}, {"member": "a charge of −1", "note": "It's rough in HSE06 and PBEsol, for a reason that its own record gives.", "r²SCAN": 53.5, "HSE06": 56.3, "PBEsol": 54.6}]}]}